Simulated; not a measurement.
{"formula": "Co2NiPt9", "space_group": "P4/mmm", "property": "relaxed structure and formation energy", "method": {"name": "r²SCAN", "program": "our DFT code", "known_error": "On magnetic metals in our tests, it missed measured formation enthalpies by 0.08 eV per atom and volumes by 2% on average. Its competing phases and elements may have used any of our builds. Put on one zero, their energies agreed within 0.13 meV per atom in nine of ten, but about one magnetic run in fifty ended in another state."}, "notes": ["A learned potential took the relaxation's first steps, and DFT finished it. No distortion of lower symmetry was looked for, except any that an order of spins or orbitals brings, so the crystal may be unstable against one.", "The values with spin–orbit coupling rest on a further run, with no atom moved and the spins started along c. All the others leave it out. In our tests on six compounds, our DFT code and VASP differed by 0.01 eV per atom on average in the coupling's effect on the formation energy.", "The hull is built from a list of measured and predicted phases of these elements, in the same method. Most of those were relaxed by a learned potential and then loosely by DFT, which in a few left the potential's cell as it was.", "In our tests the cohesive energies of 22 transition metals missed by 0.4 eV per atom on average, and a compound carries its elements' errors in proportion.", "The states at the Fermi level are averaged over about 0.1 eV.", "A label such as Pt1 counts that element's sites, in the structure's order.", "The formation energy is relative to ferromagnetic fcc Co (lower in r²SCAN than its usual form), ferromagnetic fcc Ni and fcc Pt.", "Our list of phases has no other structure of this formula, so none was compared.", "r²SCAN puts the magnetic metals Cr, Fe and Co too low in energy beside many of their compounds, so one that has been made can seem unstable, most of all where that element is among its competing phases. In our tests, the formation energies of CoSb, Co₂P, Zr₂Co, HfCo₂, FeGe, FeSi and Cr₃Si lay about 0.1 to 0.2 eV per atom above measured ones, but those of Pt's alloys with Cr or Fe (CrPt₃, FePt, FePt₃ and Fe₃Pt) lay about as far below.", "r²SCAN can give a metal moments that are too large, or that the real one lacks, and can choose the wrong order."], "values": {"formation_energy_eV_per_atom": -0.12, "energy_above_hull_meV_per_atom": 3, "cohesive_energy_eV_per_atom": 5.56, "band_gap_eV": 0.0, "states_at_fermi_level_per_eV_per_atom": 1.03, "unenhanced_sommerfeld_coefficient_mJ_per_K2_per_mol_of_atoms": 2.43, "density_g_per_cm3": 18.55, "volume_Å3_per_atom": 14.41, "magnetic_order": "ferromagnetic", "kind_of_order_is_decided_in_this_method": true, "net_moment_μB_per_formula_unit": 7.79, "formation_energy_with_spin_orbit_eV_per_atom": -0.108, "band_gap_with_spin_orbit_eV": 0.0, "states_at_fermi_level_with_spin_orbit_per_eV_per_atom": 1.06, "dimensions_of_bonding": 3, "is_polar": false, "nearest_neighbours_Å": {"Co–Pt": 2.72, "Ni–Pt": 2.73, "Pt–Pt": 2.73}, "neighbours": {"Co": "12 Pt (4 at 2.72, 4 at 2.73 and 4 at 2.75 Å) [cuboctahedron]", "Ni": "12 Pt at 2.73 Å [cuboctahedron]", "Pt1": "8 Pt at 2.73 Å and 4 Ni at 2.73 Å [cuboctahedron]", "Pt2": "8 Pt at 2.73 Å and 4 Co at 2.75 Å [cuboctahedron]", "Pt3": "4 Co at 2.73 Å and 8 Pt at 2.73 Å [cuboctahedron]", "Pt4": "2 Co at 2.72 Å, 2 Ni at 2.73 Å and 8 Pt at 2.73 Å [cuboctahedron]"}, "shortest_distances_of_other_pairs_Å": {"Co–Ni": 3.84, "Co–Co": 3.86, "Ni–Ni": 3.86}, "lowest_mixture_of_other_formulas": [{"formula": "Co2Pt7", "space_group": "Fmmm", "share_of_atoms": 0.75, "formation_energy_eV_per_atom": -0.123, "structure_is_by_analogy": true}, {"formula": "NiPt2", "space_group": "I4/mmm", "share_of_atoms": 0.25, "formation_energy_eV_per_atom": -0.125, "structure_is_from": "Alexandria"}], "energy_above_that_mixture_meV_per_atom": 3}, "structure": {"cell": {"a": 3.862, "c": 11.598}, "sites": [["Co", "2g", 0, 0, 0.3311], ["Ni", "1a", 0, 0, 0], ["Pt", "1c", 0.5, 0.5, 0], ["Pt", "2e", 0, 0.5, 0.5], ["Pt", "2h", 0.5, 0.5, 0.3333], ["Pt", "4i", 0, 0.5, 0.1665]], "relaxed_in": "r²SCAN", "before_relaxation": {"source": "a calculated one from the Alexandria database", "space_group": "P4/mmm", "cell": {"a": 3.886, "c": 11.684}, "sites": [["Co", "2g", 0, 0, 0.331], ["Ni", "1a", 0, 0, 0], ["Pt", "1c", 0.5, 0.5, 0], ["Pt", "2e", 0, 0.5, 0.5], ["Pt", "2h", 0.5, 0.5, 0.3341], ["Pt", "4i", 0, 0.5, 0.1674]]}}, "run_times": {"relaxation_and_ground_state": ["The learned potential PET-OMat, first guess at the structure, which DFT may not use (12 atoms): 14 s on 4 vCPUs (AMD EPYC).", "Our DFT code, r²SCAN single point, 7 runs (12 atoms): from 18 s (243 k-points, light settings) to 52 s (256 k-points, spin-polarised, light settings) on 4 vCPUs (Intel Xeon), summing to 4.3 min.", "Our DFT code, r²SCAN single point, 12 runs (spin-polarised): from 11 s (24 atoms, 100 k-points, light settings) to 91 s (48 atoms, 64 k-points, light settings) on 16 vCPUs, summing to 6.4 min.", "Our DFT code, r²SCAN relaxation, 4 runs (spin-polarised, 4 steps): from 11 s (12 atoms, 256 k-points) to 73 s (24 atoms, 128 k-points) on 16 vCPUs, summing to 2.1 min.", "Our DFT code, r²SCAN single point, 2 runs (12 atoms, 243 k-points, spin-polarised, light settings): 3.1 to 3.4 min each on 4 vCPUs (Intel Xeon).", "Our DFT code, r²SCAN single point, 2 runs (24 atoms, spin-polarised, light settings): 20 s (100 k-points) and 23 s (98 k-points) on 16 vCPUs (AMD EPYC).", "Our DFT code, r²SCAN single point with band energies (12 atoms, 648 k-points, bands at 126 k-points, spin-polarised): 27 s on 16 vCPUs (AMD EPYC).", "Our DFT code, r²SCAN single point with density of states (12 atoms, 128 k-points, 1,024-point k-mesh for the density of states, spin-polarised): 16 s on 16 vCPUs (AMD EPYC).", "Our DFT code, r²SCAN+SOC single point with density of states (12 atoms, 128 k-points, 1,024-point k-mesh for the density of states): 67 s on 16 vCPUs (AMD EPYC).", "Together these used 3.7 vCPU-hours."]}}